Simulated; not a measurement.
{"formula": "Ag2CrO4", "space_group": "Pnma", "property": "relaxed structure and ground state", "method": {"name": "B3LYP", "program": "dft", "in_general": "The crystal is relaxed with density functional theory in a plane-wave PAW code, using B3LYP, a hybrid functional that was fitted to molecules, with a fifth of exact exchange, with spin. DFT starts from a learned potential's guess (PET-MAD or PET-OMat) where that lies near the starting structure, and from the starting structure too where the guess goes far. A few collinear magnetic orders are tried wherever a moment survives, and the relaxation keeps the starting symmetry unless such an order lowers it. All this is at 0 K, for perfectly ordered crystals, without zero-point energy, spin–orbit coupling, a Hubbard U or long-range dispersion forces. Here r²SCAN relaxes each crystal first and searches its magnetic orders. B3LYP then relaxes it again on a coarser k-mesh, and its energy is corrected to the usual mesh by the change that r²SCAN shows between the two. In HSE06, where we tested it, that leaves an error of about 2 meV per atom in an insulator, and up to 20 in a metal. Where both functionals give a crystal no moments and a gap of over 0.15 eV, and r²SCAN shows that the coarser mesh displaces its structure, that is corrected in the same way."}, "values": {"volume_Å3_per_atom": 15.13, "density_g_per_cm3": 5.2, "formation_energy_eV_per_atom": -1.112, "band_gap_eV": 3.26, "least_direct_gap_eV": 3.28, "magnetic_order": "none"}, "structure": {"cell": {"a": 10.453, "b": 7.061, "c": 5.74}, "sites": [["Ag", "4a", 0, 0, 0], ["Ag", "4c", 0.1463, 0.25, 0.5209], ["Cr", "4c", 0.3202, 0.25, 0.0437], ["O", "4c", 0.1645, 0.25, 0.103], ["O", "4c", 0.3446, 0.25, 0.7633], ["O", "8d", 0.1135, 0.5601, 0.6593]], "relaxed_in": "B3LYP", "starting_structure": "a measured one from the Crystallography Open Database", "before_relaxation": {"space_group": "Pnma", "cell": {"a": 10.063, "b": 7.029, "c": 5.54}, "sites": [["Ag", "4a", 0, 0, 0], ["Ag", "4c", 0.134, 0.25, 0.4967], ["Cr", "4c", 0.3161, 0.25, 0.0161], ["O", "4c", 0.1506, 0.25, 0.0677], ["O", "4c", 0.3502, 0.25, 0.7211], ["O", "8d", 0.1155, 0.5647, 0.6417]]}}, "measured": ["Measured at an unlisted temperature: a = 10.063 Å, b = 7.029 Å and c = 5.540 Å (Hackert and Jacobson, Journal of Solid State Chemistry, 1971; COD 1509782). The relaxed volume is 8.1% larger. In the measured cell, the relaxed fractional coordinates put every atom within 0.24 Å of its measured place."], "notes_on_the_results": {"notes": ["Relaxed Ag₂CrO₄: space group Pnma, 28 atoms in the primitive cell, 15.13 Å³ per atom, 5.20 g/cm³", "Neighbours: Ag1 has 6 O (2 at 2.33, 2 at 2.53 and 2 at 2.84 Å) [AgO₆ octahedron, uneven bonds, angles 85 to 95°]. Ag2 has 4 O (2 at 2.35, 1 at 2.41 and 1 at 2.50 Å) [AgO₄, with angles of 86, 110, 119 and 137°]. Cr has 4 O (1 at 1.63, 2 at 1.65 and 1 at 1.66 Å) [CrO₄ tetrahedron]. O1 has 1 Cr at 1.66 Å and 3 Ag (1 at 2.41 and 2 at 2.53 Å). O2 has 1 Cr at 1.63 Å and 3 Ag (1 at 2.50 and 2 at 2.84 Å). O3 has 1 Cr at 1.65 Å and 2 Ag at 2.33 and 2.35 Å. The shortest Ag–Cr distance is 3.29 Å and Ag–Ag 3.53 Å.", "DFT ends in this structure both from the starting structure and from a learned potential's guess. Those two relaxations were in r²SCAN, from whose result B3LYP went on.", "Formation energy: −1.112 eV per atom, from fcc Ag (space group Fm-3m), antiferromagnetic bcc Cr (space group Im-3m) and O₂ molecules.", "Magnetism: no moments. No lower state with moments came from a search in r²SCAN, or from a start with high spins in B3LYP.", "r²SCAN had relaxed the crystal to 13.70 Å³ per atom.", "Band gap (B3LYP): 3.26 eV, indirect, from a point near k = (0.03, 0.23, 0.28) to a point near k = (0, 0, 0.4). At their nearest, the two edges' k-points lie 0.24 Å⁻¹ apart. The least direct gap is 3.28 eV, at a point near k = (0, 0.01, 0.36). On this structure r²SCAN's gap is 1.85 eV, from Γ to a point near k = (0, 0, 0.4), and its least direct gap is 1.88 eV. Here k is in the reciprocal axes of the conventional cell."]}, "run_times": {"this_calculation": ["The learned potential PET-OMat, first guess at the structure, which DFT may not use (28 atoms): 11 s on 4 vCPUs (AMD EPYC).", "r²SCAN single point, 3 runs (28 atoms): from 19 s (18 k-points) to 32 s (24 k-points, spin-polarised) on 4 vCPUs, summing to 79 s.", "r²SCAN single point, 2 runs (28 atoms): 10 s (108 k-points) and 13 s (96 k-points) on 16 vCPUs (AMD EPYC).", "r²SCAN relaxation, 2 runs (28 atoms): 8 s (18 k-points, 5 steps) and 14 s (24 k-points, 7 steps) on 16 vCPUs (AMD EPYC).", "B3LYP single point, 2 runs (28 atoms, 18 k-points): 25 s and 52 s (spin-polarised) on 16 vCPUs (AMD EPYC).", "PBEsol+U single point (28 atoms, 8 k-points, spin-polarised): 18 s on 4 vCPUs (Intel Xeon).", "B3LYP single point (28 atoms, 18 k-points, spin-polarised): 3.8 min on 16 vCPUs (AMD EPYC).", "B3LYP relaxation (28 atoms, 18 k-points, 8 steps): 97 s on 16 vCPUs (AMD EPYC).", "r²SCAN single point with band energies, 2 runs (28 atoms, 24 k-points): 6 s (bands at 27 k-points) and 24 s (bands at 58 k-points) on 16 vCPUs.", "r²SCAN single point with band energies (28 atoms, 24 k-points, bands at 10 k-points): 22 s on 4 vCPUs (Intel Xeon).", "B3LYP single point with band energies (28 atoms, 24 k-points, bands at 3 k-points): 56 s on 16 vCPUs (AMD EPYC).", "Together these used 2.5 vCPU-hours."]}}